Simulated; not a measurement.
{"formula": "ZrV2O7", "space_group": "Pa-3", "property": "Seebeck coefficient against doping and temperature", "of": {"carriers": "holes"}, "method": {"name": "Boltzmann equation at a constant relaxation time, on HSE06's bands with spin–orbit coupling, as our own script fitted them to its levels and r²SCAN's", "program": "The DFT code and BoltzTraP2 26.3.1", "known_error": "In our only tests with gaps over 1 eV in r²SCAN, on three oxides and TiCoSb, whose gaps reach 2.2 eV, it fell short of all 14 measured coefficients, typically by a third. Our checks add no k-points between the lines that a note describes, so a value can occasionally be off by several times what they show, above all where many bands cross near an edge, as in a supercell."}, "notes": ["Each mass is that of one parabolic band with as many holes and the same conductivity or Seebeck coefficient.", "While one sign of carrier conducts, the coefficient depends on how the relaxation time changes with energy, and not on its length. The second set of values has scattering in proportion to the density of states, which in doped crystals missed measurements by more, nearly always falling short, and sometimes had the wrong sign.", "Doping only moves the Fermi level in the static crystal's bands, which is crude at 10²¹ per cm³. Phonon drag and polarons are left out, and whether the crystal can be so doped or so heated isn't calculated.", "The remaining notes are on the crystal's structure and ground state.", "In our tests on thirteen oxides of pentavalent V, the gap in r²SCAN was from 13% narrower than the measured one to 30% wider, and more often wider."], "caution": "Some of these results are doubtful; see the notes after them.", "values": {"net_doping_per_cm3": [1e+18, 1e+19, 1e+20, 1e+21], "seebeck_coefficient_microvolt_per_K": {"300 K": [782, 583, 385, 185], "600 K": [813, 615, 416, 214], "900 K": [841, 642, 444, 244]}, "seebeck_coefficient_with_scattering_by_density_of_states_microvolt_per_K": {"300 K": [784, 585, 387, 193], "600 K": [816, 617, 419, 216], "900 K": [837, 639, 440, 239]}, "conductivity_over_relaxation_time_1e18_per_ohm_m_s": {"300 K": [0.0046, 0.046, 0.46, 4.4], "600 K": [0.0036, 0.036, 0.36, 3.4], "900 K": [null, null, null, null]}, "fermi_level_below_the_valence_band_top_eV": {"300 K": [-0.18, -0.12, -0.06, 0.0], "600 K": [-0.41, -0.29, -0.17, -0.04], "900 K": [-0.65, -0.47, -0.29, -0.1]}, "conductivity_mass_in_electron_masses": {"300 K": [6.2, 6.2, 6.2, 6.4], "600 K": [7.9, 7.9, 7.9, 8.3], "900 K": [null, null, null, null]}, "seebeck_mass_in_electron_masses": {"300 K": [9.3, 9.3, 9.2, 8.4], "600 K": [5.9, 5.9, 5.9, 5.4], "900 K": [4.9, 4.9, 4.9, 4.7]}, "highest_power_factor_over_relaxation_time_1e10_W_per_m_K2_s": {"300 K": 15, "600 K": 16, "900 K": null}, "doping_at_that_power_factor_per_cm3": {"300 K": 1e+21, "600 K": 1e+21, "900 K": null}, "seebeck_coefficient_at_that_power_factor_microvolt_per_K": {"300 K": 185, "600 K": 214, "900 K": null}, "gap_of_these_bands_eV": 4.05}, "structure": {"cell": {"a": 8.914}, "sites": [["Zr", "4a", 0, 0, 0], ["V", "8c", 0.3858, 0.3858, 0.3858], ["O", "4b", 0.5, 0.5, 0.5], ["O", "24d", 0.0636, 0.7051, 0.4082]], "relaxed_in": "r²SCAN", "starting_structure": "a calculated one from the Materials Project"}, "ground_state": {"method": "r²SCAN", "program": "dft", "energy_above_hull_meV_per_atom": 0, "magnetic_order": "none"}, "notes_on_the_results": {"notes": ["The holes are so heavy that they may hop rather than move in bands, which the calculation assumes.", "The bands are r²SCAN's, corrected by a fit to HSE06's own levels at 26 k-points. Near the edges the fit misses a point that is left out of it by about 2 meV, on average.", "The bands have a gap of 4.05 eV, against a gap of 2.98 eV in r²SCAN with spin–orbit coupling.", "Within 0.3 eV of their top, the valence bands have maxima at a point near k = (0.27, 0, 0) (one valley), at X (3 valleys, 0.02 eV lower), at Γ (one valley, 0.04 eV lower), at M (3 valleys, 0.14 eV lower) and further off at other points. Here k is in the reciprocal axes of the conventional cell. Valleys with a barrier of under 15 meV between them count as one. Where two bands cross, the interpolation can make the crossing look like a valley.", "The sums count the calculated bands' states within 1.2 eV of the band edges, with BoltzTraP2's limit on the Fermi function's argument (fd._FD_XMAX) set to 60. For the second set, our script finds the mean squared velocity at each energy in bins of 0.005 meV, on up to eight randomly shifted k-meshes.", "BoltzTraP2 interpolated the bands from 99 k-points that symmetry leaves distinct, and misses further points near the edges by about 1 meV. The crystal's lattice planes lie up to 8.9 Å apart, so each k-point near a band edge was put on a line of 12 across the zone, at right angles to those planes. As a check, the sums were repeated with lines of half as many, with other random shifts. That changes the given tables of Seebeck coefficients and conductivities by 5% or less, with a coefficient's size taken as at least 86 μV/K and at most 500. Any that it changes by over 5%, or doesn't give, is null, as is an axis's coefficient wherever its conductivity is. So is any mass or power factor that rests on one, or itself changes by over 10%, or whose best doping isn't settled.", "The highest power factor is sought among the dopings of 10¹⁷ to 10²¹ per cm³ that give the coefficient the carriers' own sign, and leave the Fermi level within 0.5 eV of the gap. At 300 and 600 K it is still rising at one of those limits."]}, "run_times": {"this_property": ["r²SCAN+SOC single point with band energies, 5 runs (40 atoms, 3×3×3 k-mesh): from 25 s (bands at 4 k-points) to 2.9 min (bands at 40 k-points) on 16 vCPUs, summing to 6.9 min.", "Gaussian-process model of a hybrid's correction to the bands, 3 runs: 1 to 2 s each on 4 vCPUs (Intel Xeon), summing to 5 s.", "HSE06+SOC single point with band energies, 4 runs (40 atoms, 2×2×2 k-mesh, light settings): from 3.3 min (bands at 4 k-points) to 5.3 min (bands at 6 k-points) on 32 vCPUs (AMD EPYC), summing to 18 min.", "BoltzTraP2, band interpolation and Boltzmann transport, 2 runs (40 atoms, 36 bands): 24 s (35 irreducible k-points) and 27 s (99 irreducible k-points) on 4 vCPUs (AMD EPYC).", "BoltzTraP2, band interpolation and search for valleys (40 atoms, 36 bands, 25 irreducible k-points): 3 s on 4 vCPUs (AMD EPYC).", "Together these used 11 vCPU-hours."]}}